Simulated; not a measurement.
{"formula": "Ir2S3", "space_group": "Pbcn", "property": "Seebeck coefficient against doping and temperature", "of": {"carriers": "holes"}, "method": {"name": "Boltzmann equation at a constant relaxation time, on HSE06's bands with spin–orbit coupling, as our own script fitted them to its levels and r²SCAN's", "program": "The DFT code and BoltzTraP2 26.3.1"}, "notes": ["BoltzTraP2 interpolated the bands from 244 k-points that symmetry leaves distinct, and misses further points near the edges by about 1 meV.", "Each mass is that of one parabolic band with as many holes and the same conductivity or Seebeck coefficient.", "The values without an axis are for grains of all orientations side by side.", "While one sign of carrier conducts, the coefficient depends on how the relaxation time changes with energy, and not on its length. The second set of values has scattering in proportion to the density of states, which in doped crystals missed measurements by more, nearly always falling short, and sometimes had the wrong sign.", "Doping only moves the Fermi level in the static crystal's bands, which is crude at 10²¹ per cm³. Phonon drag and polarons are left out, and whether the crystal can be so doped or so heated isn't calculated."], "caution": "Some of these results are doubtful; see the notes after them.", "structure": {"cell": {"a": 8.502, "b": 6.027, "c": 6.167}, "sites": [["Ir", "8d", 0.1078, 0.2493, 0.0297], ["S", "4c", 0, 0.5452, 0.25], ["S", "8d", 0.1502, 0.1093, 0.391]], "relaxed_in": "r²SCAN", "starting_structure": "a calculated one from the Materials Project"}, "values": {"net_doping_per_cm3": [1e+18, 1e+19, 1e+20, 1e+21], "seebeck_coefficient_microvolt_per_K": {"300 K": [466, 272, 111, 56], "600 K": [581, 385, 206, 99], "900 K": [663, 466, 278, 132]}, "seebeck_coefficient_with_scattering_by_density_of_states_microvolt_per_K": {"300 K": [406, 214, 57, 6], "600 K": [498, 302, 120, 17], "900 K": [562, 364, 175, 40]}, "seebeck_coefficient_by_axis_microvolt_per_K": {"a": {"300 K": [471, 277, 117, 46], "600 K": [586, 390, 209, 91], "900 K": [664, 467, 278, 131]}, "b": {"300 K": [466, 272, 113, 56], "600 K": [586, 389, 211, 89], "900 K": [662, 464, 275, 116]}, "c": {"300 K": [465, 270, 107, 59], "600 K": [577, 381, 203, 107], "900 K": [664, 466, 279, 140]}}, "conductivity_over_relaxation_time_1e18_per_ohm_m_s": {"300 K": [0.036, 0.35, 3.1, 21], "600 K": [0.03, 0.29, 2.7, 20], "900 K": [0.025, 0.25, 2.3, 19]}, "conductivity_over_relaxation_time_by_axis_1e18_per_ohm_m_s": {"a": {"300 K": [0.021, 0.2, 1.9, 13], "600 K": [0.018, 0.18, 1.7, 12], "900 K": [0.015, 0.15, 1.4, 11]}, "b": {"300 K": [0.026, 0.25, 2.2, 18], "600 K": [0.022, 0.22, 2.0, 16], "900 K": [0.018, 0.18, 1.8, 14]}, "c": {"300 K": [0.061, 0.6, 5.2, 33], "600 K": [0.049, 0.49, 4.5, 33], "900 K": [0.041, 0.4, 3.8, 31]}}, "undoped_seebeck_coefficient_microvolt_per_K": {"900 K": 225}, "undoped_seebeck_coefficient_with_scattering_by_density_of_states_microvolt_per_K": {"900 K": 804}, "undoped_seebeck_coefficient_by_axis_microvolt_per_K": {"a": {"900 K": 306}, "b": {"900 K": 75}, "c": {"900 K": 274}}, "undoped_conductivity_over_relaxation_time_1e18_per_ohm_m_s": {"900 K": 0.00027}, "undoped_conductivity_over_relaxation_time_by_axis_1e18_per_ohm_m_s": {"a": {"900 K": 0.00016}, "b": {"900 K": 0.00023}, "c": {"900 K": 0.00043}}, "undoped_carriers_of_each_sign_per_cm3": {"900 K": 6900000000000000.0}, "fermi_level_below_the_valence_band_top_eV": {"300 K": [-0.08, -0.01, 0.08, 0.28], "600 K": [-0.22, -0.09, 0.04, 0.26], "900 K": [-0.39, -0.21, -0.02, 0.23]}, "conductivity_mass_in_electron_masses": {"300 K": [0.79, 0.8, 0.9, 1.3], "600 K": [0.95, 0.96, 1.0, 1.4], "900 K": [1.1, 1.1, 1.2, 1.5]}, "seebeck_mass_in_electron_masses": {"300 K": [0.81, 0.81, 0.88, 1.9], "600 K": [0.99, 1.0, 1.1, 1.8], "900 K": [1.2, 1.2, 1.3, 1.7]}, "highest_power_factor_over_relaxation_time_1e10_W_per_m_K2_s": {"300 K": 6.7, "600 K": 20, "900 K": 33}, "doping_at_that_power_factor_per_cm3": {"300 K": 1e+21, "600 K": 1e+21, "900 K": 1e+21}, "seebeck_coefficient_at_that_power_factor_microvolt_per_K": {"300 K": 56, "600 K": 99, "900 K": 132}, "with_a_coefficient_of_at_least_100_microvolt_per_K": {"highest_power_factor_over_relaxation_time_1e10_W_per_m_K2_s": {"300 K": 3.8, "600 K": 20}, "doping_at_that_power_factor_per_cm3": {"300 K": 7e+19, "600 K": 1e+21}, "seebeck_coefficient_at_that_power_factor_microvolt_per_K": {"300 K": 127, "600 K": 100}}, "gap_of_these_bands_eV": 1.7}, "ground_state": {"method": "r²SCAN", "program": "dft", "energy_above_hull_meV_per_atom": 0, "magnetic_order": "none"}, "notes_on_the_results": {"notes": ["The bands are r²SCAN's, corrected by a fit to HSE06's own levels at 50 k-points. Near the edges the fit misses a point that is left out of it by about 17 meV, on average.", "The bands have a gap of 1.70 eV, against a gap of 1.04 eV in r²SCAN with spin–orbit coupling.", "Within 0.3 eV of their top, the valence bands have maxima at Γ (one valley). Near the conduction band's bottom the fit misses one of HSE06's own levels by 33 meV.", "The undoped values hang on the gap, and the coefficient above all on the assumption that electrons and holes have the same relaxation time. At 900 K they hold only for a perfect crystal, since a real one's defects can outnumber so few carriers. At 900 K the coefficient can be tens of μV/K off, since the sums count no state over 18 kT from the Fermi level. At 300 and 600 K the gap is too wide for the sums to give them.", "The highest power factor is sought among the dopings of 10¹⁷ to 10²¹ per cm³ that give the coefficient the carriers' own sign, and leave the Fermi level within 0.5 eV of the gap. At 300, 600 and 900 K it is still rising at one of those limits. At 300 and 600 K its coefficient is under 100 μV/K in size, so the carriers' own conduction of heat would leave a poor thermoelectric.", "The remaining notes are on the crystal's structure and ground state.", "At its size, the gap in r²SCAN is typically 20 to 40% too narrow, by our tests, and can be under half the real one."], "on_the_method": {"known_error": "In our only tests with gaps over 1 eV in r²SCAN, on three oxides and TiCoSb, whose gaps reach 2.2 eV, it fell short of all 14 measured coefficients, typically by a third."}}, "run_times": {"this_property": ["r²SCAN+SOC single point with band energies, 8 runs (20 atoms, 36 k-points): from 17 s (bands at 8 k-points) to 56 s (bands at 68 k-points) on 16 vCPUs (AMD EPYC), summing to 5.0 min.", "Gaussian-process model of a hybrid's correction to the bands, 4 runs: 1 to 3 s each on 4 vCPUs (AMD EPYC), summing to 8 s.", "HSE06+SOC single point with band energies, 7 runs (20 atoms, 18 k-points, bands at 6 k-points, light settings): 2.1 to 5.0 min each on 32 vCPUs, summing to 21 min.", "BoltzTraP2, band interpolation and Boltzmann transport (20 atoms, 16 bands, 244 irreducible k-points): 5 s on 4 vCPUs (AMD EPYC).", "BoltzTraP2, band interpolation and search for valleys (20 atoms, 16 bands, 244 irreducible k-points): 2 s on 4 vCPUs (AMD EPYC).", "Together these used 12 vCPU-hours."]}}